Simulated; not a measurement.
{"formula": "MgCu4", "space_group": "I4/m", "property": "orbital make-up of the electronic states", "method": {"name": "r²SCAN, with Löwdin's projections of the states", "program": "our DFT code", "known_error": "In our tests on 61 crystals, our DFT code and VASP agreed within 0.05 eV on a centre and 1 point on a share nine times in ten, but another choice of orbitals often changes a share by 10 to 60% of itself, and typically moves a centre by 0.1 eV, or by 0.3 for an early metal's d and 0.7 for a metal's p."}, "notes": ["Our DFT code projects the states on free atoms' orbitals, made orthogonal by Löwdin's method, and our own script averages over energy, so counts and shares are approximate.", "A shell's centre is the mean energy of the middle 80% of its filled states, over all its element's atoms, and its marks are the means around their 10% and 90% points. Its count includes its share of the bonds, so a formally empty shell has one too.", "Energies are from the Fermi level, and states are counted down to −12 eV. A shell may have gaps between its marks, so its centre is a mean and needn't be a level. Weight in a distant band can pull a mark far out, and the centre too.", "Densities of states are of both spins, and are converged to about 5%, except beside narrow peaks and in dips. Those at the Fermi level are averaged over about 0.1 eV, so beside a steep edge they take in its tail."], "caution": "Some of these results are doubtful; see the notes after them.", "structure": {"cell": {"a": 5.821, "c": 3.724}, "sites": [["Mg", "2a", 0, 0, 0], ["Cu", "8h", 0.1938, 0.4072, 0]], "relaxed_in": "r²SCAN", "starting_structure": "a calculated one from the Alexandria database"}, "values": {"filled_shells": {"Cu 3d": {"electrons_per_atom": 9.8, "centre_eV": -3.09, "lower_mark_eV": -4.4, "upper_mark_eV": -2.0}}, "states_at_the_fermi_level_per_eV_per_atom": 0.29, "mean_states_per_eV_per_atom_in_ranges_from_the_fermi_level": {"−1.5 to 0 eV": 0.34, "−0.3 to 0 eV": 0.3, "0 to 0.3 eV": 0.29, "0 to 1.5 eV": 0.26}, "shares_at_the_fermi_level_percent": {"Cu 3d": 22, "the rest": 78}, "states_at_the_fermi_level_per_eV_per_atom_of_its_element": {"Cu 3d": 0.081}}, "ground_state": {"method": "r²SCAN", "program": "our DFT code", "energy_above_hull_meV_per_atom": 53, "magnetic_order": "none"}, "notes_on_the_results": {"notes": ["Within 1.5 eV of the Fermi level the density of states, per eV and atom and averaged over about 0.1 eV, is highest (0.49) at the lower end of that range. Within 1.5 eV of the Fermi level it is lowest (0.22) at the upper end of that range.", "The rest of the states lies in shells that aren't named, such as most elements' outer s, or in no orbital, as between the atoms. At the Fermi level it is so large that the named shells are a poor description. Most metals' empty p shells aren't projected on, so their neighbours' counts and shares take in part of that weight."]}, "run_times": {"this_property": ["Our DFT code, r²SCAN single point with density of states (5 atoms, 11×11×11 k-mesh, 21×21×21 k-mesh for the density of states): 19 s on 16 vCPUs (AMD EPYC)."]}}